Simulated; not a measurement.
{"formula": "RuCuZn3", "space_group": "Cmcm", "property": "Bader charges", "method": {"name": "r²SCAN, with Bader's analysis of the density", "program": "our DFT code", "known_error": "In our tests on over 100 crystals, our DFT code's and VASP's mean charges of an element differed by 0.01 e in the median, and by about 0.3 e at most, in perchlorates, where our DFT code's match a calculation with all the electrons."}, "notes": ["Sites are numbered by element in the order of the structure's list, and are given only where an element's atoms differ by 0.05 e or more.", "A Bader charge is not an oxidation state: in a salt it's usually smaller, and in an alloy it also counts how the atoms share the space.", "Our own script averages the atoms' charges, and gives any maximum of the density on a bond between two like atoms of a non-metal or metalloid to those atoms.", "Electrons between the atoms, as in an electride, count as an atom's unless the density has a maximum there."], "structure": {"cell": {"a": 4.145, "b": 15.31, "c": 4.141}, "sites": [["Ru", "4c", 0, 0.151, 0.25], ["Cu", "4c", 0, 0.3458, 0.25], ["Zn", "4c", 0, 0.5572, 0.25], ["Zn", "4c", 0, 0.7506, 0.25], ["Zn", "4c", 0, 0.9497, 0.25]], "relaxed_in": "r²SCAN", "starting_structure": "a calculated one from the Alexandria database"}, "values": {"mean_charges_e": {"Ru": -0.56, "Cu": -0.06, "Zn": 0.21}, "charges_of_unlike_sites_e": {"Zn1": 0.15, "Zn2": 0.27, "Zn3": 0.2}, "mean_basin_volumes_Å3": {"Ru": 17.0, "Cu": 12.3, "Zn": 12.1}}, "ground_state": {"method": "r²SCAN", "program": "our DFT code", "energy_above_hull_meV_per_atom": 88, "magnetic_order": "none"}, "run_times": {"this_property": ["Our DFT code, r²SCAN single point with Bader charges (10 atoms, 672 k-points): 92 s on 4 vCPUs (Intel Xeon)."]}}